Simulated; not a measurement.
{"material": "P6₃/mmc Ti₂AlC(0001) on Im-3m Cs(110)", "family": "joints between two conductors", "design": {"substrate": "Cs", "film": "Ti2AlC", "fit": 1}, "method": "One abrupt interface between two stoichiometric slabs in vacuum, at 0 K, with the film strained to the substrate. Indices are on the axes of each space group's standard setting. Each crystal was relaxed beforehand in r²SCAN+rVV10 in VASP. The learned potential PET-MAD ranked its faces and endings, and with D3 chose the arrangement, and but for magnetic metals and some other magnets set the film's thinning and inner displacements and each slab's far face, which DFT holds as they are. r²SCAN+rVV10 in our DFT code (PAW, 480 eV, dipole correction) relaxed up to 6 Å on each side of the interface, and the same atoms of each slab alone, for up to three pairs of endings. The values are those of the pair with the highest work of separation less the cost of its two cuts, which is the potential's less what the bare slabs gain in DFT.", "check_against_measurements": {"summary": "The works were compared with published values for 30 pairs. The 6 pairs of solid elements, whose values rest on estimated surface energies, were 0.27 J/m² off (root mean square), but the 24 of a metal on a carbide, nitride or boride, mostly measured as liquid drops and then raised by 28% (the median by which the solid metals' calculated surface energies exceed their liquids' measured surface tensions), were 1.3 J/m² too high on average, and their differences hardly beat predicting none (1.15 against 1.26 J/m²). The work functions of 41 faces, nearly all of elements, were 0.31 eV off, and 0.11 eV too low on average. Works between other compounds, and the distance, are unchecked. About a fifth of the library was added after this comparison: most of its magnets, ordered alloys and semimetals, every crystal of over 24 atoms, and those with Pr, Nd or a noble gas.", "properties": {"work of separation": {"bar": "missed, with an error in a change of 1.18 J/m², against a bar of 0.45 and 1.44 for predicting no change", "least_change_taken_as_resolved": "1.45 J/m²"}, "contact potential": {"bar": "missed, with an error in a change of 0.41 eV, against a bar of 0.30 and 0.82 for predicting no change", "least_change_taken_as_resolved": "0.45 eV"}}}, "warnings": ["Nothing tests how far the two crystals would react in time, or whether this interface could be grown. Other faces, endings or oxygen contents can give very different values."], "substrate": {"formula": "Cs", "space_group": "Im-3m", "lattice_lengths_A": [6.161, 6.161, 6.161], "face": "(110)", "cells_in_the_ending": 1, "outer_planes_before_relaxing": "Cs, Cs at 4.4 Å", "bare_work_function_eV": 2.09}, "film": {"formula": "Ti2AlC", "space_group": "P6_3/mmc", "lattice_lengths_A": [3.052, 3.052, 13.682], "face": "(0001)", "cells_in_the_ending": 1, "outer_planes_before_relaxing": "Ti, C at 1.1 Å, Ti at 2.3 Å", "on_the_relaxed_bare_face": "each element's outermost atom lies at a depth of 0.0 Å for Ti, 1.1 Å for C and 4.6 Å for Al", "note": "The lattice lengths are the unstrained crystal's, and the bare levels the strained film's.", "bare_work_function_eV": 4.82}, "fit": "10 cells of Ti₂AlC(0001) on 3 of Cs(110), with [1-100] along [1-1-1], in 80.5 Å² and 89 atoms; the film is strained by +0.9% and −1.1% in the plane and +0.1% along its normal", "values": {"work_of_separation_J_per_m2": 0.9, "shortest_distance_across_A": 3.61, "contact_potential_eV": 2.73}, "standard_errors": {"work_of_separation_J_per_m2": 0.16, "contact_potential_eV": 0.26, "shortest_distance_across_A": 0.03}, "definitions": {"work_of_separation_J_per_m2": "The energy to part the interface into two relaxed slabs, with the film still strained.", "shortest_distance_across_A": "The shortest distance between an atom of the substrate and one of the film.", "contact_potential_eV": "The film's work function less the substrate's, on the bare faces that join.", "standard_errors": "Rough allowances for tied endings, a field in a slab, charge in r²SCAN's bands or a semimetal's gap on the k-mesh. They aren't statistical, and leave out the method's own error."}, "search": ["the learned potential PET-MAD, with D3's dispersion, relaxed 32 placings of 2 pairs of endings, and has a work of separation of 0.66 J/m² for this one", "Ti₂AlC ends, before relaxing and in one cell of its face, in Ti, C at 1.1 Å, Ti at 2.3 Å"], "other_endings": ["in the same DFT with Ti₂AlC ending in Al, Ti at 2.3 Å, which ranks 0.31 J/m² behind: contact potential +2.20 eV and work of separation 0.58 J/m², with a bare work function of 4.29 eV for Ti₂AlC and Al–Cs nearest across (its joined cell's furthest atom, of Cs, moved 1.02 Å)", "another pair of endings ties with the first, in this ranking or in the potential's alone, so its values could have come first"], "bonding": "shortest distance across 3.61 Å (Ti–Cs, the film's atom first); contacts within 1.17 times their covalent radii and 0.7 Å of both atoms' shortest: Ti–Cs 5.0 per nm² at 3.61–4.37 Å", "structure": {"cell_A": [[5.335, 0.0, 0.0], [0.0, 15.09, 0.0], [0.0, 0.0, 38.4]], "symbols": "Cs Cs Cs Cs Cs Cs Cs Cs Cs Al Ti C Ti Al Ti C Ti Al Ti C Ti Al Ti C Ti Al Ti C Ti Al Ti C Ti Al Ti C Ti Al Ti C Ti Al Ti C Ti Al Ti C Ti Al Ti C Ti Al Ti C Ti Al Ti C Ti Al Ti C Ti Al Ti C Ti Al Ti C Ti Al Ti C Ti Al Ti C Ti Al Ti C Ti Al Ti C Ti", "substrate_atoms": 9, "positions_from_the_learned_potential_A": [[0.0, 15.09, 7.34], [1.78, 2.52, 11.69], [5.12, 0.14, 16.25], [3.56, 5.03, 7.34], [0.0, 7.55, 11.69], [2.58, 5.22, 16.31], [1.78, 10.06, 7.34], [3.56, 12.58, 11.69], [2.39, 10.11, 16.23], [0.79, 13.79, 31.06], [5.21, 0.21, 28.83], [4.32, 13.79, 27.66], [0.76, 13.79, 26.52], [5.2, 0.21, 24.27], [0.77, 13.78, 22.0], [4.32, 13.79, 20.88], [5.21, 0.21, 19.74], [0.79, 1.72, 31.06], [5.21, 3.23, 28.83], [4.32, 1.72, 27.66], [0.76, 1.72, 26.52], [5.2, 3.23, 24.27], [0.77, 1.72, 22.0], [4.32, 1.72, 20.88], [5.21, 3.23, 19.66], [3.45, 0.21, 31.06], [2.55, 1.72, 28.83], [1.65, 0.21, 27.66], [3.43, 0.21, 26.52], [2.53, 1.72, 24.27], [3.42, 0.21, 22.0], [1.66, 0.21, 20.88], [2.54, 1.72, 19.66], [0.79, 4.74, 31.06], [5.21, 6.25, 28.83], [4.32, 4.74, 27.66], [0.76, 4.74, 26.52], [5.2, 6.25, 24.27], [0.76, 4.74, 22.01], [4.33, 4.74, 20.89], [5.21, 6.25, 19.68], [3.45, 3.23, 31.06], [2.55, 4.74, 28.83], [1.65, 3.23, 27.66], [3.43, 3.23, 26.52], [2.53, 4.74, 24.27], [3.44, 3.22, 22.0], [1.65, 3.22, 20.89], [2.54, 4.74, 19.75], [0.79, 7.75, 31.06], [5.21, 9.26, 28.83], [4.32, 7.75, 27.66], [0.76, 7.76, 26.52], [5.2, 9.27, 24.27], [0.75, 7.75, 22.01], [4.31, 7.75, 20.89], [5.21, 9.25, 19.68], [3.45, 6.25, 31.06], [2.55, 7.76, 28.83], [1.65, 6.25, 27.66], [3.43, 6.25, 26.52], [2.53, 7.76, 24.27], [3.44, 6.25, 22.01], [1.66, 6.26, 20.89], [2.54, 7.75, 19.67], [0.79, 10.77, 31.06], [5.21, 12.28, 28.83], [4.32, 10.77, 27.66], [0.76, 10.77, 26.52], [5.2, 12.28, 24.27], [0.76, 10.77, 22.01], [4.33, 10.76, 20.89], [5.21, 12.27, 19.67], [3.45, 9.26, 31.06], [2.55, 10.77, 28.83], [1.65, 9.26, 27.66], [3.43, 9.26, 26.52], [2.53, 10.78, 24.27], [3.43, 9.25, 22.01], [1.65, 9.25, 20.88], [2.55, 10.77, 19.75], [3.45, 12.28, 31.06], [2.55, 13.79, 28.83], [1.65, 12.28, 27.66], [3.43, 12.28, 26.52], [2.53, 13.79, 24.27], [3.44, 12.29, 22.0], [1.65, 12.28, 20.89], [2.54, 13.78, 19.67]], "relaxed_positions_A": [[0.0, 15.09, 7.34], [1.78, 2.52, 11.69], [5.11, 0.16, 16.17], [3.56, 5.03, 7.34], [0.0, 7.55, 11.69], [2.62, 5.12, 16.14], [1.78, 10.06, 7.34], [3.56, 12.58, 11.69], [2.39, 10.23, 16.14], [0.77, 13.79, 31.09], [5.2, 0.2, 28.86], [4.31, 13.79, 27.69], [0.75, 13.79, 26.55], [5.19, 0.21, 24.3], [0.77, 13.78, 22.03], [4.32, 13.78, 20.86], [5.22, 0.21, 19.78], [0.77, 1.71, 31.09], [5.2, 3.22, 28.86], [4.31, 1.71, 27.69], [0.75, 1.71, 26.55], [5.19, 3.23, 24.3], [0.77, 1.72, 22.03], [4.32, 1.72, 20.86], [5.21, 3.23, 19.72], [3.44, 0.2, 31.09], [2.53, 1.71, 28.86], [1.64, 0.2, 27.69], [3.42, 0.21, 26.55], [2.52, 1.72, 24.3], [3.43, 0.21, 22.03], [1.66, 0.21, 20.86], [2.55, 1.71, 19.73], [0.77, 4.73, 31.09], [5.2, 6.24, 28.86], [4.31, 4.73, 27.69], [0.75, 4.73, 26.55], [5.19, 6.24, 24.3], [0.76, 4.73, 22.03], [4.33, 4.73, 20.86], [5.22, 6.23, 19.73], [3.44, 3.22, 31.09], [2.53, 4.73, 28.86], [1.64, 3.22, 27.69], [3.42, 3.22, 26.55], [2.52, 4.73, 24.3], [3.43, 3.22, 22.03], [1.65, 3.22, 20.86], [2.55, 4.74, 19.78], [0.77, 7.75, 31.09], [5.2, 9.26, 28.86], [4.31, 7.75, 27.69], [0.75, 7.75, 26.55], [5.19, 9.26, 24.3], [0.76, 7.75, 22.02], [4.32, 7.75, 20.85], [5.21, 9.27, 19.73], [3.44, 6.24, 31.09], [2.53, 7.75, 28.86], [1.64, 6.24, 27.69], [3.42, 6.24, 26.55], [2.52, 7.75, 24.3], [3.44, 6.25, 22.03], [1.65, 6.24, 20.87], [2.55, 7.75, 19.73], [0.77, 10.77, 31.09], [5.2, 12.28, 28.86], [4.31, 10.77, 27.69], [0.75, 10.77, 26.55], [5.19, 12.28, 24.3], [0.76, 10.77, 22.03], [4.33, 10.77, 20.86], [5.21, 12.28, 19.72], [3.44, 9.26, 31.09], [2.53, 10.77, 28.86], [1.64, 9.26, 27.69], [3.42, 9.26, 26.55], [2.52, 10.77, 24.3], [3.44, 9.26, 22.03], [1.65, 9.26, 20.86], [2.55, 10.77, 19.77], [3.44, 12.28, 31.09], [2.53, 13.79, 28.86], [1.64, 12.28, 27.69], [3.42, 12.28, 26.55], [2.52, 13.79, 24.3], [3.43, 12.28, 22.02], [1.65, 12.28, 20.86], [2.54, 13.79, 19.73]], "largest_force_eV_per_A": 0.065}, "run_times": ["structure search with the learned potential PET-MAD and D3 (89 atoms): 148 s on 16 vCPUs (AMD EPYC).", "r²SCAN+rVV10 relaxation of a slab in our DFT code, 2 runs (9 to 89 atoms): 21 to 1,079 s each on 16 vCPUs (AMD EPYC, Intel Xeon).", "r²SCAN+rVV10 single point of a slab in our DFT code, 2 runs (9 to 89 atoms): 20 to 439 s each on 16 vCPUs (AMD EPYC, Intel Xeon).", "r²SCAN+rVV10 relaxation of a slab in our DFT code, 3 runs (80 to 89 atoms): 84 to 236 s each on 16 vCPUs (Intel Xeon).", "r²SCAN+rVV10 single point of a slab in our DFT code, 3 runs (80 to 89 atoms): 77 to 175 s each on 16 vCPUs (Intel Xeon)."]}